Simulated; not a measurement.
{"formula": "Ag2NiF6", "space_group": "P4_2/mnm", "property": "magnetic ordering temperature, exchange couplings and magnons", "method": {"name": "r²SCAN linear response, with a classical Monte Carlo", "program": "The DFT code and UppASD 6.0.2"}, "notes": ["These values belong to the calculated collinear order, which may well not be the real one, and another order would have others.", "The spins are turned slightly, with all the electrons free to relax, and the energy is mapped on E = −Σ J e·e over pairs of unit vectors, so a positive J favours parallel spins.", "The response leaves out the U with which the crystal was relaxed.", "The Curie–Weiss temperature is much rougher than an ordering temperature, and can have the wrong sign where couplings compete.", "A coupling's neighbours are the number of such pairs that an atom of its first site has, on average.", "The remaining notes are on the crystal's structure and ground state.", "r²SCAN+U can choose the wrong magnetic order, or give one to a crystal that really has none."], "caution": "Some of these results are doubtful; see the notes after them.", "values": {"curie_temperature_K": 110, "mean_field_temperature_K": 209, "curie_weiss_temperature_K": -203, "model_keeps_the_order": true, "magnon_bandwidth_meV": 120, "mean_spins_with_what_they_induce_μB": {"Ag": 0.85, "Ni": 1.7}, "chief_couplings": [{"pair": "Ag–Ag", "distance_Å": 3.39, "neighbours": 1, "spins": "parallel", "J_meV": 3.2}, {"pair": "Ag–Ag", "distance_Å": 3.84, "neighbours": 4, "spins": "parallel", "J_meV": 1.1}, {"pair": "Ag–Ag", "distance_Å": 5.88, "neighbours": 4, "spins": "parallel", "J_meV": -0.7}, {"pair": "Ag–Ag", "distance_Å": 6.79, "neighbours": 2, "spins": "parallel", "J_meV": -1.8}, {"pair": "Ag–Ag", "distance_Å": 6.79, "neighbours": 2, "spins": "parallel", "J_meV": -0.6}, {"pair": "Ag–Ni", "distance_Å": 3.49, "neighbours": 1, "spins": "opposed", "J_meV": 1.9}, {"pair": "Ag–Ni", "distance_Å": 3.8, "neighbours": 2, "spins": "opposed", "J_meV": -14.4}, {"pair": "Ag–Ni", "distance_Å": 3.8, "neighbours": 2, "spins": "opposed", "J_meV": -5.4}]}, "structure": {"cell": {"a": 4.803, "c": 10.381}, "sites": [["Ag", "4e", 0, 0, 0.3365], ["Ni", "2a", 0, 0, 0], ["F", "4f", 0.2819, 0.2819, 0], ["F", "8j", 0.3067, 0.3067, 0.3503]], "relaxed_in": "r²SCAN+U (U = 2.4 eV on Ni)", "starting_structure": "a calculated one from the Alexandria database"}, "ground_state": {"method": "r²SCAN+U", "program": "dft", "energy_above_hull_meV_per_atom": 50, "magnetic_order": "ferrimagnetic", "kind_of_order_is_decided_in_this_method": false}, "notes_on_the_results": {"notes": ["An oxide or a halide without a gap is often a false metal, whose couplings can be far from the real crystal's.", "In this calculation it is a metal. Divalent silver is like divalent copper, for which KCuF₃ came out over four times too warm, and it has hardly been tested here.", "All of one atom's couplings add up to: Ag +39.1, Ni +75.5 meV. In such a sum each counts as positive where it favours this order. The model fades them out between 12 and 24 Å, and each sum is of the faded ones, though the chief couplings are given whole. In the model, parallel spins lie 51 meV per spin above this order, with the structure held.", "In the model this order is stable against every small turn, so no spiral, canting or other order lies lower.", "Pairs with the small moments of Ag carry 98% of the couplings. Such moments change their size as they turn, which the model leaves out, so the temperatures are rough.", "The magnons are from linear spin-wave theory without anisotropy, and long waves travel at 30 km/s in the fastest direction and 11 in the slowest. The higher magnons would be broadened by the electrons' spin flips.", "The response is on a k-mesh of 432 points, with a smearing of 0.1 eV.", "A metal's distant couplings converge slowly. In our test on 142 metals of up to 16 atoms, by the force theorem, a k-mesh 1.5 times as fine, with the couplings faded out by 36 Å, changed the mean-field temperature by a median 1%. It changed those stiffnesses and magnon speeds that we would give as values by a median 3%, and one in ten by over 14%, and it reversed the order's stability against small turns in 9 of the metals.", "The remaining notes are on the crystal's structure and ground state.", "The crystal comes out as a metal with its U, which suits insulators: a U favours moments, and an order of charges or orbitals that would open a gap can be missed."]}, "run_times": {"this_property": ["r²SCAN single point (18 atoms, 64 k-points, spin-polarised, light settings): 36 s on 4 vCPUs (AMD EPYC).", "r²SCAN single point with exchange couplings (18 atoms, 432 k-points, spin-polarised): 8.8 min on 16 vCPUs (Intel Xeon).", "UppASD, classical Heisenberg Monte Carlo temperature scan with the model's ground state and spin waves (6 spins and 4,320 couplings per cell, supercells of some thousands of spins): 8.3 min on 2 vCPUs (AMD EPYC).", "Together these used 2.6 vCPU-hours."]}}